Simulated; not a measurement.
{"formula": "CsGeAt3", "space_group": "R3m", "property": "spin–orbit splittings at the band edges", "method": {"name": "r²SCAN with spin–orbit coupling", "program": "dft", "known_error": "In our tests on 11 semiconductors with no atom heavier than tellurium, r²SCAN's split-off energies were typically 5% under the measured ones (in Carrier and Wei, arXiv:cond-mat/0403409), while its gaps are usually too narrow, and its spin splittings have had only one test against measurement (Sakano et al., arXiv:1205.3005)."}, "notes": ["The bands, and so the gap, were made self-consistent with spin–orbit coupling, with no atom moved.", "Coordinates of k are in the reciprocal axes of the conventional cell.", "The remaining notes are on the crystal's structure and ground state.", "Nearly all the compounds of At from which the hull is built are copies of like elements' compounds, so a missing competing phase is likelier than usual.", "Spin–orbit coupling, left out unless a result names it, is strong in At. In our r²SCAN tests it raised four astatides' formation energies by 0.2 eV per At atom, lowered KAtF₄'s by as much, and narrowed the astatides' gaps by up to 0.9 eV.", "The ground state's two gaps alone don't show whether spin–orbit coupling has inverted the bands.", "With spin–orbit coupling a gap in r²SCAN+rVV10 is usually too narrow, unless the bands are inverted, so it needn't be nearer the real one than the gap without."], "caution": "Some of these results are doubtful; see the notes after them.", "values": {"r²SCAN_gap_without_the_coupling_eV": 0.66, "r²SCAN_gap_with_the_coupling_eV": 0.22, "valence_top_at": "near k = (0.02, 0.02, 1.5)", "conduction_bottom_at": "near k = (0.02, 0.94, 0.5)", "valence_spin_splitting_meV": 28, "valence_spin_splitting_coefficient_α_eV_Å": 0.68, "conduction_spin_splitting_meV": 67}, "structure": {"cell": {"a": 8.511, "c": 10.81}, "sites": [["Cs", "3a", 0, 0, 0], ["Ge", "3a", 0, 0, 0.4604], ["At", "9b", 0.1681, 0.8319, 0.3322]], "relaxed_in": "r²SCAN+rVV10", "starting_structure": "a guess, made by putting other elements into another crystal's structure, with its cell estimated from like compounds, by learned potentials and a fit to DFT's volumes"}, "ground_state": {"method": "r²SCAN+rVV10", "program": "dft", "energy_above_hull_meV_per_atom": 0, "magnetic_order": "none"}, "notes_on_the_results": {"notes": ["In so narrow a gap the coupling may have inverted the bands, which this calculation doesn't check.", "r²SCAN's gap with the coupling, 0.22 eV, is well under HSE06's, 0.84, which can make the spin splittings many times too large.", "Without the coupling, neither edge is a threefold level that lies clear of the other bands, so no split-off energy is given.", "Spins at the valence edge: the band's two branches lie 28 meV apart. The edge lies 0.023 Å⁻¹ from the zone-boundary point k = (0, 0, 1.5), where time reversal makes them meet, and 10 meV higher than the band there. Near that point they part by 2αk, with a linear coefficient α of 0.68 eV Å across [0 0 1] and next to nothing along it. The spins circle round the point at right angles to k, in Rashba's pattern. Their component along any one axis makes up at most 50% of their squared length, with each direction of k weighted by its splitting squared. Rashba's pattern makes up 100% of the spins' squared length, with the same weights.", "Spins at the conduction edge: the band's two branches lie 67 meV apart. The edge lies 0.047 Å⁻¹ from the zone-boundary point k = (0, 0, 1.5), where time reversal makes them meet, and 77 meV lower than the band there. That is more than the splitting, so the edge has been moved by something else, and no linear coefficient describes it. Close to that point the band's branches part by 2αk, with α of 1.22 eV Å across [0 0 1] and next to nothing along it, which doesn't count as the edge's.", "The remaining notes are on the crystal's structure and ground state.", "At its size, the gap in r²SCAN+rVV10 is typically 20 to 40% too narrow, by our tests, and can be under half the real one."]}, "run_times": {"this_property": ["r²SCAN single point, 2 runs (5 atoms): 9 s (54 k-points) and 21 s (196 k-points) on 4 vCPUs (Intel Xeon).", "r²SCAN single point with band energies, 5 runs (5 atoms, 108 k-points): from 17 s (bands at 17 k-points) to 51 s (bands at 69 k-points) on 4 vCPUs (Intel Xeon), summing to 2.7 min.", "r²SCAN+SOC single point with band energies (5 atoms, 80 k-points, with a search for the band edges over many further k-points): 2.3 min on 16 vCPUs (Intel Xeon).", "Together these used 50 vCPU-minutes."]}}